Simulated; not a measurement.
{"title": "an adsorbed WCl₅ taking Cl from the terrace, and leaving as WCl₆, on W(110) with 4 Cl on the cell's terrace", "sort": "a metal adatom's uptake of a ligand, and its desorption", "process": "chemical etching, by neutral molecules or atoms in a vacuum, with no ions, light or solvent", "equation": "*WCl₅ + *Cl → WCl₆(g)", "notation": "A star marks an atom or group that is bound to the metal, and (g) one molecule in the gas. The adatom is written with every ligand that touches it, whether or not that also touches the terrace.", "surface": "W(110), with one W adatom as *WCl₅, and 4 further Cl on the terrace in each cell (3.5 per nm²). A learned potential relaxed 240 arrangements, and DFT 3 of the lowest that have just those ligands on the adatom, a further Cl near it and a whole terrace. The lowest that kept those ligands and the terrace in DFT began the search for paths. But the energies count from a form that r²SCAN+rVV10 puts about 0.12 eV lower. It came from a later check, which compared the minima that DFT had already met with any new ones that a learned potential proposed and DFT relaxed, with the further Cl at any distance. Another may be lower still.", "series": [{"series": "A metal's adatom takes a ligand from the terrace and desorbs (the metal and its face: W on W(110); the atoms of that element that it already has: 5; its other ligands, which are O atoms: 0; the atoms of that element on the cell's terrace: 4)", "what_changes": "the element that it takes", "here": "Cl"}, {"series": "A metal's adatom takes a ligand from the terrace and desorbs (the metal and its face: W on W(110); the element that it takes: Cl; its other ligands, which are O atoms: 0; the atoms of that element on the cell's terrace: 4)", "what_changes": "the atoms of that element that it already has", "here": 5}, {"series": "A metal's adatom takes a ligand from the terrace and desorbs (the metal and its face: W on W(110); the element that it takes: Cl; the atoms of that element that it already has: 5; its other ligands, which are O atoms: 0)", "what_changes": "the atoms of that element on the cell's terrace", "here": 4}], "method": {"slab": "The slab was cut from the bulk crystal, with 4 atomic layers. The lowest 2 are held at the bulk's places. For this record DFT relaxed all but the 32 held atoms of the slab's 74 (W₆₅Cl₉), in a periodic cell of 10.95 by 10.95 Å at 109° (1.13 nm²) that is 25 Å high.", "dft": "Plane-wave PAW DFT, with a cutoff of 510 eV (around which the plane waves fade out), a 3×3 mesh of k-points centred on Γ, Gaussian smearing of 0.2 eV and a dipole correction. Each gas is one molecule in a box, at the same cutoff. Structures were converged on r²SCAN+rVV10's own forces, to 0.03 eV/Å unless a doubt says otherwise, by our optimiser, in which a learned potential only chooses the next point. Each energy is then a single point with a search for lower electronic states, magnetic ones included. The values in rev-vdW-DF2 and RPBE are such single points on r²SCAN+rVV10's structures, and not those methods' own minima or saddles. RPBE has no dispersion term, so can put a state that dispersion binds, as it does a large adsorbed molecule, far too high.", "search": "Paths were searched with the potential PET-MAD (PET-MAD-S 1.6, learned from r²SCAN without spin), with D3(BJ) added. From 4 choices of reacting atoms it relaxed 240 poses with the bonds half made, tried to climb from 0 of them to saddles, and drove the bonds from 78 other starts, and found 0 paths. The choices were of these sorts: with Cl pulled along the terrace; with Cl pulled off the terrace. A path, or another reaction altogether, may exist. Beside those counts, a second search from 20 new starts, with another learned potential, offered DFT no further path.", "zero_point_terms": "They are harmonic, from the vibrations of 10 atoms at and around the reacting bonds, with all the others held.", "warnings": "The optimiser's points go through the program's interface for dynamics, which can warn of a trajectory's energy whenever the search jumps to an unrelated structure. A real change of electronic state at a given structure shows against its single point, and is then listed as a doubt."}, "known_errors": ["This sort of step hasn't been checked against measurements. In a related check of 14 measured bonds of H, O, Cl and I atoms to metals, r²SCAN+rVV10 overbound by a mean 12% (28% in the four with a halogen), where RPBE erred by 5%.", "In 25 such steps whose site and path were searched again, from other seeds and harder, the barrier moved by a mean 0.09 eV (16%). It fell by 0.1 to 0.2 eV in four, and rose by 0.1 to 0.5 eV in six. ", "Energies are electronic ones, extrapolated to no smearing, with no zero-point, thermal or entropy terms and no spin–orbit coupling. They hold for this slab and coverage, and the slab's size wasn't varied for this case.", "The adatom stands for one that a step edge, an ion or earlier etching has supplied, and the cost of making it isn't included. Real metals often etch through a thicker reacted layer, or as dimers and trimers, which weren't calculated."], "reacting_bonds": {"mechanism_searched": "The adatom binds one more Cl, which may also stay bound to the terrace. The path ends at the adsorbed WCl₆, if that has a minimum, and the desorption is then given only as an energy.", "bonds_to_form": ["W65–Cl71"], "bonds_free_to_break_or_stay": ["W57–Cl71", "W56–Cl71"]}, "outcome": "No path for this step was found, so the barrier is unknown. The search ended thus: “The search with the potential found no path.” The product is the lowest that a separate search with the potential found, relaxed by DFT.", "values": [{"quantity": "barrier", "definition": "No path was found.", "eV": null}, {"quantity": "reaction energy", "definition": "The energy of the products apart less that of the surface before the step. It's negative where the step releases energy. The surface after is the lowest of 3 relaxed forms.", "eV": {"r²SCAN+rVV10": 7.85, "rev-vdW-DF2": 7.01, "RPBE": 4.39}, "agreement": "The slab's 2 methods with dispersion agree on the sign, and span 0.84 eV, or 11% of r²SCAN+rVV10's value. RPBE, without dispersion, has the same sign as r²SCAN+rVV10.", "zero_point_term_to_add_eV": {"r²SCAN+rVV10": -0.03}}, {"quantity": "reaction energy to the lowest adsorbed product found", "definition": "The energy of the lowest adsorbed product found, less that of the surface before the step. It came from a later check, which compared the minima that DFT had already met with any new ones that a learned potential proposed and DFT relaxed. No path to it is given. In it the adatom is on 1 terrace atom, and has Cl at 2.29 Å (clear of the terrace), Cl at 2.34 Å (clear of the terrace), Cl at 2.34 Å (clear of the terrace), Cl at 2.58 Å (on 3 terrace atoms), Cl at 2.62 Å (on 2 terrace atoms) and Cl at 2.64 Å (on 2 terrace atoms).", "eV": {"r²SCAN+rVV10": 3.75, "rev-vdW-DF2": 3.5, "RPBE": 3.1}, "agreement": "The slab's 2 methods with dispersion agree on the sign, and span 0.25 eV, or 7% of r²SCAN+rVV10's value. RPBE, without dispersion, has the same sign as r²SCAN+rVV10."}, {"quantity": "desorption energy from the lowest adsorbed product found", "definition": "The energy of the products apart less that of this adsorbed product. No barrier to it was searched for.", "eV": {"r²SCAN+rVV10": 4.09, "rev-vdW-DF2": 3.51, "RPBE": 1.29}, "agreement": "The slab's 2 methods with dispersion agree on the sign, and span 0.58 eV, or 14% of r²SCAN+rVV10's value. RPBE, without dispersion, has the same sign as r²SCAN+rVV10."}], "notes": ["In the surface after the step the other adsorbed Cl atoms are in the lowest arrangement that was relaxed for this record, so the energies to the gas include their rearranging."], "states": {"about": "All of these are r²SCAN+rVV10's, unless a key names another method. An atom's number is its place in the cell, and a bonded neighbour is any atom within about 1.3 times the sum of the covalent radii, which at a saddle can be a mere contact. Energies count from the surface before the step, with any arriving gas far away. Atoms' moments are Hirshfeld's. Where a molecule has no bound empty level, its LUMO is a state of its box. A d band's centre is taken from 10 eV below the Fermi level to 5 eV above. The dipole is the whole cell's, and is positive where its positive end is on top.", "in_order": [{"state": "the surface before the step", "is": "a minimum", "energy_eV": 0.0, "lengths_Å": {"W65–Cl71": 4.87, "W57–Cl71": 2.56, "W56–Cl71": 2.58}, "bonded_neighbours_Å": {"W56": "Cl71 2.58, Cl73 2.63, 10 W at 2.67 to 3.21", "W57": "Cl71 2.56, 10 W at 2.66 to 3.16", "W65": "Cl70 2.37, Cl66 2.38, Cl68 2.44, Cl67 2.44, Cl69 2.57, W49 2.63, W64 2.83, W61 2.96, W52 3.13", "Cl71": "W60 2.49, W57 2.56, W56 2.58"}, "bader_charges_e": {"W56": 0.26, "W57": 0.2, "W65": 1.3, "Cl71": -0.6}, "moments_muB": {"cell": 0.64, "W56": -0.01, "W57": 0.0, "W65": 0.58, "Cl71": 0.0}, "work_function_eV": 5.34, "d_band_centres_from_the_fermi_level_eV": {"W56": -0.48, "W57": -0.48, "W65": -0.37}, "dipole_e_Å": -0.15}, {"state": "the surface after the step", "is": "a minimum", "bonded_neighbours_Å": {"W56": "Cl74 2.57, 10 W at 2.66 to 3.19", "W57": "Cl74 2.58, 10 W at 2.64 to 3.19"}, "bader_charges_e": {"W56": 0.1, "W57": 0.1}, "work_function_eV": 4.6, "dipole_e_Å": 0.3}, {"state": "the leaving gas", "is": "a molecule of WCl₆", "lengths_Å": {"W65–Cl71": 2.29}, "bonded_neighbours_Å": {"W65": "Cl69 2.29, Cl66 2.29, Cl68 2.29, Cl71 2.29, Cl70 2.29, Cl67 2.29", "Cl71": "W65 2.29"}, "bader_charges_e": {"W65": 2.55, "Cl71": -0.43}, "homo_lumo_gap_eV": {"r²SCAN+rVV10": 2.4}}]}, "structures": {"about": "Positions in Å of the reacting groups and the atoms that hold them, with the vacuum along +z. The minima and saddles are r²SCAN+rVV10's. The slab is periodic in its plane, so two bonded atoms may be printed a cell apart.", "the surface before the step": "W49 3.67 5.21 12.65; W50 2.71 7.76 12.64; W52 4.48 2.69 12.79; W56 7.24 2.63 12.73; W57 -1.80 5.15 12.62; W60 -0.90 2.52 12.64; W61 0.92 5.14 12.69; W64 1.79 2.56 12.76; W65 2.69 4.20 14.87; Cl66 2.89 4.55 17.22; Cl67 4.63 2.77 15.24; Cl68 0.60 5.44 15.11; Cl69 3.50 6.64 14.80; Cl70 1.41 2.23 15.19; Cl71 -2.12 3.51 14.56", "the surface after the step": "W49 3.68 5.13 12.65; W50 6.36 -2.56 12.65; W52 4.59 2.55 12.62; W56 7.32 2.54 12.68; W57 9.16 5.15 12.67; W60 10.07 2.53 12.62; W61 11.80 5.19 12.67; W64 12.79 2.56 12.68"}, "run_times": ["search for an adatom's site with the learned potential PET-MAD and D3(BJ), 2 runs (74 atoms): 672 to 837 s each on 16 vCPUs (AMD EPYC).", "r²SCAN+rVV10 relaxation, with the learned potential PET-MAD choosing the steps, 6 runs (67 to 74 atoms): 98 to 482 s each on 16 vCPUs (AMD EPYC).", "r²SCAN+rVV10 single point, with a search for lower electronic states, 6 runs (67 to 74 atoms): 400 to 1,152 s each on 16 vCPUs (AMD EPYC, Intel Xeon).", "r²SCAN+rVV10 relaxation, with the learned potential PET-MAD choosing the steps, 11 runs (74 atoms): 237 to 3,029 s each on 32 vCPUs (AMD EPYC, AMD EPYC 9755).", "r²SCAN+rVV10 single point, with a search for lower electronic states, 11 runs (74 atoms): 314 to 857 s each on 32 vCPUs (AMD EPYC, AMD EPYC 9755, Intel Xeon).", "r²SCAN+rVV10 relaxations of a molecule in the DFT code, from several shapes and spins (7 atoms): 59 s on 8 vCPUs (AMD EPYC).", "starts for a second search with the learned potential PET-MAD and D3(BJ), 3 runs (74 atoms): 171 to 300 s each on 8 vCPUs (AMD EPYC, Intel Xeon).", "searches for saddles and their ends with a learned potential, and not DFT, 3 runs (74 atoms): 99 to 129 s each on one shared H100.", "search for the step's paths with the learned potential PET-MAD and D3(BJ), 3 runs (74 atoms): 4,313 to 5,384 s each on 16 vCPUs (AMD EPYC).", "search for the lowest product with the learned potential PET-MAD and D3(BJ) (74 atoms): 86 s on 16 vCPUs (Intel Xeon).", "relaxations with the learned potential PET-MAD and D3(BJ) (67 atoms): 184 s on 8 vCPUs (Intel Xeon).", "r²SCAN+rVV10 relaxation of a molecule in the DFT code, with the learned potential PET-MAD choosing the steps, 2 runs (7 atoms): 33 to 36 s each on 8 vCPUs (AMD EPYC, Intel Xeon).", "r²SCAN+rVV10 single point of a molecule in the DFT code, with a search for lower electronic states, 2 runs (7 atoms): 26 to 50 s each on 8 vCPUs (AMD EPYC, Intel Xeon).", "rev-vdW-DF2 single point of a molecule in the DFT code, with a search for lower electronic states (7 atoms): 30 s on 8 vCPUs (AMD EPYC).", "RPBE single point of a molecule in the DFT code, with a search for lower electronic states (7 atoms): 17 s on 8 vCPUs (AMD EPYC).", "rev-vdW-DF2 single point, with a search for lower electronic states, 2 runs (74 atoms): 281 to 293 s each on 32 vCPUs (AMD EPYC 9755).", "RPBE single point, with a search for lower electronic states, 2 runs (74 atoms): 261 to 432 s each on 32 vCPUs (AMD EPYC 9755).", "rev-vdW-DF2 single point, with a search for lower electronic states (67 atoms): 382 s on 16 vCPUs (AMD EPYC).", "RPBE single point, with a search for lower electronic states (67 atoms): 448 s on 16 vCPUs (AMD EPYC).", "r²SCAN+rVV10 force constants by finite differences in the DFT code (67 atoms): 706 s on 16 vCPUs (AMD EPYC).", "r²SCAN+rVV10 force constants by finite differences in the DFT code (7 atoms): 188 s on 8 vCPUs (AMD EPYC).", "r²SCAN+rVV10 force constants by finite differences in the DFT code (74 atoms): 3,998 s on 32 vCPUs (AMD EPYC 9755)."]}